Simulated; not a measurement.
{"formula": "Bi2S3", "space_group": "R-3m", "property": "band gap", "method": {"name": "HSE06, without phonons or spin–orbit coupling, but for the values that name the coupling", "program": "dft", "known_error": "In our tests on 56 compounds of Tl, Pb or Bi, HSE06 without spin–orbit coupling missed the measured gap by 0.5 eV on average, and was usually too wide."}, "notes": ["The change that spin–orbit coupling makes to the gap is from HSE06 made self-consistent with it.", "The gap with the coupling is the one to compare with measurement.", "In our tests on 16 gaps under 4 eV, HSE06 with the coupling was 0.2 eV narrower than measured on average, and it can be 1 eV narrower in an ionic crystal.", "The remaining notes are on the crystal's structure and ground state.", "The ground state's two gaps alone don't show whether spin–orbit coupling has inverted the bands."], "values": {"band_gap_eV": 1.28, "gap_type": "direct", "valence_top_at": "Γ", "conduction_bottom_at": "Γ", "least_direct_gap_eV": 1.28, "band_gap_with_spin_orbit_eV": 0.61, "least_direct_gap_with_spin_orbit_eV": 0.61}, "measured": ["Measured on Bi2S3 (phase not stated): band gap 1.3 eV (direct, approximate).", "Measured on Bi2S3 (Pnma): band gap 1.3 eV (direct).", "Measured on Bi2S3 (Pnma): smallest direct gap 1.7 eV (electrodeposited film)."], "structure": {"cell": {"a": 4.017, "c": 28.092}, "sites": [["Bi", "6c", 0, 0, 0.3997], ["S", "3a", 0, 0, 0], ["S", "6c", 0, 0, 0.216]], "relaxed_in": "r²SCAN+rVV10", "starting_structure": "a guess, made by putting other elements into another crystal's structure, and relaxing or resizing it with learned potentials"}, "ground_state": {"method": "r²SCAN+rVV10", "program": "dft", "energy_above_hull_meV_per_atom": 33, "band_gap_eV": 0.98, "band_gap_with_spin_orbit_eV": 0.37, "magnetic_order": "none"}, "notes_on_the_results": {"notes": ["The remaining notes are on the crystal's structure and ground state.", "The crystal lies 33 meV per atom above another structure of this formula, a measured one (COD 9003474) in space group Pnma."]}, "run_times": {"this_property": ["HSE06 single point with band energies (5 atoms, 121 k-points, bands at 4 k-points): 12 s on 16 vCPUs (AMD EPYC).", "HSE06+SOC single point (5 atoms, 121 k-points): 45 s on 16 vCPUs (AMD EPYC).", "Together these used 15 vCPU-minutes."]}}